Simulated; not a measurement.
{"formula": "Ba3Zn2Al2", "space_group": "Pbcm", "property": "relaxed structure and formation energy", "method": {"name": "r²SCAN", "program": "dft", "known_error": "On alloys and other crystals with few anions or none in our tests, it missed measured formation enthalpies by 0.05 eV per atom and volumes by 1.5% on average. Its competing phases and elements may have used any of our builds. Put on one zero, their energies agreed within 0.13 meV per atom in nine of ten, but about one magnetic run in fifty ended in another state."}, "notes": ["A learned potential took the relaxation's first steps, and DFT finished it. No distortion of lower symmetry was looked for, except any that an order of spins or orbitals brings, so the crystal may be unstable against one.", "The hull is built from a list of measured and predicted phases of these elements, in the same method. Most of those were relaxed by a learned potential and then loosely by DFT, which in a few left the potential's cell as it was.", "The states at the Fermi level are averaged over about 0.1 eV.", "A label such as Ba1 counts that element's sites, in the structure's order.", "The formation energy is relative to bcc Ba, hcp Zn and fcc Al.", "Our list of phases has no other structure of this formula, so none was compared."], "caution": "Some of these results are doubtful; see the notes after them.", "values": {"formation_energy_eV_per_atom": -0.175, "energy_above_hull_meV_per_atom": 79, "cohesive_energy_eV_per_atom": 2.49, "band_gap_eV": 0.0, "states_at_fermi_level_per_eV_per_atom": 0.67, "unenhanced_sommerfeld_coefficient_mJ_per_K2_per_mol_of_atoms": 1.57, "density_g_per_cm3": 4.54, "volume_Å3_per_atom": 31.21, "magnetic_order": "ferromagnetic", "kind_of_order_is_decided_in_this_method": false, "net_moment_μB_per_formula_unit": 0.28, "dimensions_of_bonding": 3, "is_polar": false, "nearest_neighbours_Å": {"Zn–Al": 2.73, "Ba–Al": 3.32, "Ba–Zn": 3.4}, "neighbours": {"Ba1": "5 Al at 3.32 to 3.73 Å, 4 Zn (2 at 3.52 and 2 at 3.59 Å) and 4 Ba (2 at 3.93 and 2 at 4.11 Å)", "Ba2": "4 Zn at 3.40 to 3.67 Å, 5 Al at 3.44 to 4.02 Å and 4 Ba at 3.81 to 4.11 Å", "Zn": "3 Al (1 at 2.73, 1 at 2.78 and 1 at 2.84 Å), 1 Zn at 2.97 Å and 6 Ba at 3.40 to 3.67 Å", "Al1": "4 Zn (2 at 2.73 and 2 at 2.84 Å) and 8 Ba at 3.70 to 4.02 Å [icosahedron]", "Al2": "2 Zn at 2.78 Å (119° apart) and 7 Ba at 3.32 to 3.73 Å"}, "lowest_mixture_of_other_formulas": [{"formula": "Ba4Al5", "space_group": "P6_3/mmc", "share_of_atoms": 0.514, "formation_energy_eV_per_atom": -0.292, "structure_is_from": "the Materials Project"}, {"formula": "Ba2Zn3", "space_group": "Immm", "share_of_atoms": 0.464, "formation_energy_eV_per_atom": -0.215, "structure_is_from": "Alexandria"}, {"formula": "Ba2Zn", "space_group": "I4/mmm", "share_of_atoms": 0.021, "formation_energy_eV_per_atom": -0.149, "structure_is_from": "the Materials Project"}], "energy_above_that_mixture_meV_per_atom": 79}, "structure": {"cell": {"a": 6.625, "b": 8.969, "c": 14.706}, "sites": [["Ba", "4d", 0.1693, 0.2375, 0.25], ["Ba", "8e", 0.3805, 0.6165, 0.6007], ["Zn", "8e", 0.1042, 0.5325, 0.0872], ["Al", "4c", 0.1106, 0.25, 0], ["Al", "4d", 0.3016, 0.594, 0.25]], "relaxed_in": "r²SCAN", "before_relaxation": {"source": "a calculated one from the Alexandria database", "space_group": "Pbcm", "cell": {"a": 6.639, "b": 8.994, "c": 14.938}, "sites": [["Ba", "4d", 0.1603, 0.2389, 0.25], ["Ba", "8e", 0.3818, 0.616, 0.6016], ["Zn", "8e", 0.1095, 0.5331, 0.0872], ["Al", "4c", 0.1117, 0.25, 0], ["Al", "4d", 0.3121, 0.5953, 0.25]]}}, "notes_on_the_results": {"notes": ["The magnetic order is undecided, since the lowest states are too close to rank with confidence. DFT often gives a metal weak moments that the real one lacks, so this one's may not be real."]}, "run_times": {"relaxation_and_ground_state": ["The learned potential PET-MAD, first guess at the structure, which DFT may not use (28 atoms): 19 s on 4 vCPUs (AMD EPYC).", "r²SCAN single point (28 atoms, 12 k-points, spin-polarised): 2.9 min on 4 vCPUs (Intel Xeon).", "r²SCAN single point, 11 runs: from 13 s (28 atoms, 40 k-points, light settings) to 3.0 min (28 atoms, 40 k-points, spin-polarised, light settings) on 16 vCPUs (Intel Xeon), summing to 12 min.", "r²SCAN relaxation (28 atoms, 48 k-points, 7 steps): 51 s on 16 vCPUs (Intel Xeon).", "r²SCAN single point with band energies (28 atoms, 120 k-points, bands at 86 k-points, spin-polarised): 4.1 min on 16 vCPUs (Intel Xeon).", "Together these used 4.7 vCPU-hours."]}}